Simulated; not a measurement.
{"formula": "U2In3Sn3", "space_group": "Pmmm", "property": "plasma frequency and Fermi velocity", "method": {"name": "r²SCAN", "program": "The DFT code and BoltzTraP2 26.3.1", "known_error": "In our tests on 28 metals, its plasma frequencies missed the measured ones by 13% in the median and were mostly too high, most of all in the magnets Fe and FeSn, at 1.7 and 2.6 times the measured."}, "notes": ["BoltzTraP2 interpolated the bands from 3172 irreducible k-points. The sums over the Fermi surface are at 300 K, without spin–orbit coupling. The plasma frequency is Drude's, unscreened. All electrons are taken to have one mean free path λ, which isn't calculated. Correlations that make electrons heavier are left out.", "In reality an actinide's 5f bands are much changed by spin–orbit coupling and by correlation, which are left out, so these figures are only a rough guide wherever those bands reach the Fermi level.", "These are the figures of the magnetic order that is given, and can change much with that order.", "The remaining notes are on the crystal's structure and ground state.", "A partly filled 5f shell has several states in r²SCAN, and a calculation can end in one that is up to 0.1 eV per atom above the lowest, with another gap and another ranking of the magnetic orders. In our tests, r²SCAN's volumes for metals with moments on uranium ran from 4% too small to 7% too large.", "DFT can miss strong correlation in the 5f bands of uranium, so the real states at the Fermi level may be quite different.", "r²SCAN can give a metal moments that are too large, or that the real one lacks, and can choose the wrong order."], "caution": "The crystal's structure or ground state is in some doubt; see the notes after the results.", "structure": {"cell": {"a": 4.655, "b": 4.758, "c": 9.122}, "sites": [["U", "2q", 0, 0, 0.2533], ["In", "1e", 0, 0.5, 0], ["In", "2t", 0.5, 0.5, 0.2462], ["Sn", "1b", 0.5, 0, 0], ["Sn", "1d", 0.5, 0, 0.5], ["Sn", "1g", 0, 0.5, 0.5]], "relaxed_in": "r²SCAN", "starting_structure": "a calculated one from the Materials Project"}, "values": {"plasma_frequency_eV": 4.9, "rms_fermi_velocity_1e5_m_per_s": 6.44, "resistivity_times_mean_free_path_1e-16_ohm_m2": 14.5, "lowest_plasma_frequency_eV": 4.69, "highest_plasma_frequency_eV": 5.0, "resistivity_times_mean_free_path_along_best_axis_1e-16_ohm_m2": 13.7, "resistivity_times_mean_free_path_along_worst_axis_1e-16_ohm_m2": 15.0}, "ground_state": {"method": "r²SCAN", "program": "dft", "energy_above_hull_meV_per_atom": 0, "magnetic_order": "antiferromagnetic"}, "notes_on_the_results": {"notes": ["The plasma frequency is 5.00 eV along a, 5.00 along c and 4.69 along b, with a root mean square of 4.90. On their own k-mesh, these sums have 0.56 states per eV and atom at the Fermi level.", "The resistivity times λ is 13.7 × 10⁻¹⁶ Ω m² along a, 14.9 along c and 15.0 along b, with a harmonic mean of 14.5.", "The remaining notes are on the crystal's structure and ground state.", "The ground state's moments on uranium are the spins alone, without the orbital moments that spin–orbit coupling brings. The real moments on uranium, and their order, may be quite different, and in many such metals they vanish."]}, "run_times": {"this_property": ["r²SCAN single point with band energies, 11 runs (8 atoms, 448 k-points, spin-polarised): from 33 s to 2.1 min (both of those: bands at 320 k-points) on 16 vCPUs, summing to 15 min.", "BoltzTraP2, band interpolation and Boltzmann transport, 4 runs (8 atoms, 12 bands): from 8 s (80 irreducible k-points) to 16 s (1,160 irreducible k-points) on 4 vCPUs (AMD EPYC), summing to 45 s.", "BoltzTraP2, band interpolation and Boltzmann transport (8 atoms, 12 bands, 3,172 irreducible k-points): 38 s on 32 vCPUs (AMD EPYC).", "Together these used 4.4 vCPU-hours."]}}